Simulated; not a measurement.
{"formula": "MgF2", "space_group": "Imma", "property": "effective masses", "method": {"name": "r²SCAN without spin–orbit coupling or phonons, as the bare bands' conductivity masses, averaged over each edge's carriers at 300 K", "program": "The DFT code and BoltzTraP2 26.3.1", "known_error": "We have no test on bands as narrow as its holes', whose masses depend strongly on the functional, and whose real carriers often hop as small polarons, while in our tests the electrons' masses of 12 semiconductors were 8% off HSE06's."}, "notes": ["A carrier's mass is the harmonic mean over directions.", "The distance to the next band is the least at one k-point, among the states within 0.1 eV of the edge.", "Coordinates of k are in the reciprocal axes of the conventional cell.", "The remaining notes are on the crystal's structure and ground state.", "The gap of a halide in r²SCAN is typically 25 to 35% too narrow, by our tests."], "values": {"electron_mass_mₑ": 0.68, "electron_masses_by_direction_mₑ": {"along c": 0.67, "along b": 0.67, "along a": 0.7}, "electron_density_of_states_mass_mₑ": 0.67, "effective_density_of_conduction_states_at_300_K_per_cm3": 1.4e+19, "conduction_bottom_at": "Γ", "distance_to_the_next_conduction_band_eV": 4.63, "hole_mass_mₑ": 10, "hole_masses_by_direction_mₑ": {"along a": 6.1, "along b": 13, "along c": 22}, "hole_density_of_states_mass_mₑ": 18, "effective_density_of_valence_states_at_300_K_per_cm3": 1.8e+21, "valence_top_at": "near k = (0.4, 0, 0)", "distance_to_the_next_valence_band_eV": 0.02}, "structure": {"cell": {"a": 3.861, "b": 6.355, "c": 8.817}, "sites": [["Mg", "4e", 0, 0.25, 0.1109], ["F", "4a", 0, 0, 0], ["F", "4e", 0, 0.25, 0.3383]], "relaxed_in": "r²SCAN", "starting_structure": "a calculated one from the Alexandria database"}, "ground_state": {"method": "r²SCAN", "program": "dft", "energy_above_hull_meV_per_atom": 161, "magnetic_order": "none"}, "notes_on_the_results": {"notes": ["The remaining notes are on the crystal's structure and ground state.", "The crystal lies 161 meV per atom above another structure of this formula, one from the Materials Project in space group P4_2/mnm."]}, "run_times": {"this_property": ["r²SCAN single point with band energies, 6 runs (6 atoms, 96 k-points): from 5 s (bands at 85 k-points) to 18 s (bands at 320 k-points) on 4 vCPUs (AMD EPYC), summing to 63 s.", "BoltzTraP2, band interpolation and Boltzmann transport (6 atoms, 5 bands, 454 irreducible k-points): 8 s on 4 vCPUs (AMD EPYC).", "Together these used 4.7 vCPU-minutes."]}}